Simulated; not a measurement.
{"formula": "CoTi5Se10", "space_group": "P-1", "property": "altermagnetism and spin splitting", "method": {"name": "r²SCAN", "program": "dft", "known_error": "Its classing of a given order agreed with a second analysis for all 137 antiferromagnets in our tests, so it is as sure as the calculated order and structure."}, "notes": ["In the calculated order, spins are opposed in all of the Co–Co pairs at 6.19 Å and in none at 7.01 Å. The real crystal's pattern can be another.", "The remaining notes are on the crystal's structure and ground state.", "Without a U, r²SCAN can turn an insulating sulfide or selenide with moments into a metal, as r²SCAN did GaV₄S₈ in our tests, though most such metals had no gap in HSE06 either.", "r²SCAN can give a metal moments that are too large, or that the real one lacks, and can choose the wrong order."], "structure": {"cell": {"a": 6.191, "b": 7.011, "c": 8.635, "alpha": 106.59, "beta": 110.89, "gamma": 90.13}, "sites": [["Co", "1a", 0, 0, 0], ["Ti", "1e", 0.5, 0.5, 0], ["Ti", "2i", 0.0912, 0.7054, 0.1999], ["Ti", "2i", 0.3109, 0.1012, 0.6011], ["Se", "2i", 0.0181, 0.9443, 0.6984], ["Se", "2i", 0.1866, 0.4483, 0.7006], ["Se", "2i", 0.2182, 0.3501, 0.1048], ["Se", "2i", 0.3816, 0.8522, 0.0966], ["Se", "2i", 0.4132, 0.7482, 0.4986]], "relaxed_in": "r²SCAN", "starting_structure": "a calculated one from the Materials Project"}, "values": {"is_altermagnet": false, "largest_spin_moment_within_a_sphere_μB": 1.87}, "ground_state": {"method": "r²SCAN", "program": "dft", "energy_above_hull_meV_per_atom": 2, "magnetic_order": "antiferromagnetic"}, "notes_on_the_results": {"notes": ["It isn't an altermagnet, since a translation takes one spin's atoms to the other's, which makes the two spins' bands the same at every k-point. None of the orders that were searched is one."]}}